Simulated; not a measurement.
{"material": "amorphous As₂₉Ge₂₈Se₄₃", "nominal_atomic_percent": {"As": 29.0, "Ge": 28.0, "Se": 43.0}, "how_its_cells_were_made": "A learned potential (a NEP) cooled 6 melts of about 100 atoms (starting temperature 1200 K) at 0.7 K/ps, under 0.3 GPa, and another, PET-MAD, annealed them. VASP, in r²SCAN+rVV10 without spin, then relaxed each glass's atoms and volume at 0 K. The melts were cooled under a load, which was chosen to bring six trial glasses near their measured densities. So fast a quench leaves more disorder than a real glass has, and the composition may really crystallise or unmix.", "cell": "Number 3 of 6. One cell's values scatter about the glass's.", "atoms_in_the_cell": {"As": 28, "Ge": 27, "Se": 42}, "structure": {"method": "A learned potential's quench, last relaxed in r²SCAN+rVV10 by our DFT code.", "cubic_cell_side_angstrom": 13.794, "positions_angstrom": {"As": [[11.13, 4.0, 8.64], [11.83, 6.33, 5.44], [1.28, 9.57, 11.04], [8.25, 7.56, 11.65], [0.46, 5.37, 12.81], [0.29, 2.82, 5.94], [13.32, 3.12, 13.36], [0.09, 0.43, 6.64], [4.52, 13.07, 3.45], [0.91, 4.05, 7.94], [0.31, 13.3, 12.66], [5.72, 9.08, 0.38], [11.81, 8.05, 12.86], [2.45, 9.97, 0.82], [4.73, 7.64, 12.36], [2.42, 7.85, 13.14], [12.46, 10.02, 0.43], [3.89, 4.97, 10.35], [10.04, 10.39, 9.98], [8.22, 8.88, 9.35], [0.67, 10.81, 13.04], [11.54, 4.24, 0.96], [8.79, 3.36, 9.17], [2.22, 6.71, 9.83], [6.26, 13.6, 5.24], [9.85, 9.39, 12.25], [11.17, 6.32, 7.82], [13.74, 5.86, 10.45]], "Ge": [[5.94, 1.95, 2.24], [11.07, 4.15, 4.55], [9.71, 6.9, 4.39], [11.44, 12.25, 5.19], [3.6, 9.17, 7.8], [12.99, 8.24, 10.71], [1.97, 6.94, 4.09], [8.01, 11.97, 4.58], [8.01, 3.85, 13.38], [11.72, 9.06, 8.65], [2.75, 4.45, 12.49], [2.19, 6.07, 7.43], [9.03, 11.25, 0.02], [7.09, 10.67, 7.98], [10.69, 1.12, 12.87], [0.38, 9.15, 1.93], [5.0, 6.28, 4.57], [3.05, 3.18, 8.8], [3.68, 1.11, 11.65], [4.5, 11.73, 10.12], [0.75, 11.41, 9.51], [7.2, 1.56, 12.72], [8.79, 6.99, 7.79], [8.68, 9.49, 1.79], [11.59, 2.82, 6.54], [6.47, 3.61, 6.38], [1.16, 12.19, 3.65]], "Se": [[2.8, 12.2, 8.51], [5.77, 1.77, 10.77], [0.26, 6.85, 2.42], [9.8, 2.47, 0.91], [8.33, 2.1, 7.18], [1.93, 1.54, 10.13], [9.88, 12.87, 3.41], [9.01, 11.33, 6.69], [3.79, 12.58, 12.25], [3.82, 1.58, 3.21], [4.81, 9.39, 10.13], [2.93, 4.82, 4.31], [12.66, 3.43, 2.89], [9.03, 4.77, 3.49], [3.77, 8.34, 3.57], [13.31, 10.7, 7.68], [6.33, 4.09, 1.37], [3.78, 6.04, 0.36], [11.9, 2.63, 11.5], [4.63, 2.13, 7.43], [6.4, 0.17, 0.74], [1.73, 12.83, 1.54], [13.77, 10.18, 4.04], [7.34, 5.23, 8.64], [5.46, 10.13, 6.41], [8.91, 0.21, 11.63], [7.34, 1.71, 4.21], [1.06, 7.73, 6.18], [4.53, 6.63, 7.15], [2.96, 12.42, 5.17], [10.0, 6.15, 11.08], [6.99, 10.19, 3.35], [7.5, 7.54, 0.95], [10.56, 8.55, 2.91], [11.46, 0.45, 7.12], [3.16, 2.36, 13.61], [12.98, 12.9, 10.56], [6.54, 12.61, 9.28], [13.31, 0.05, 4.29], [6.87, 10.65, 12.72], [12.18, 13.52, 0.33], [7.97, 7.8, 5.7]]}}, "density": {"method": "The volume that VASP's r²SCAN+rVV10 gave after the learned potential's quench.", "known_error": "It was about 4% under the measured density in 32 chalcogenide glasses and films.", "g_per_cm3": 4.67}, "thermal_conductivity": {"method": "Calculated by the harmonic theory of Allen and Feldman, in r²SCAN+rVV10 without spin, by our plane-wave PAW DFT code. That relaxed the cell's atoms again at its volume, to 0.003 eV/Å, and found its force constants by perturbation theory, at 300 eV and Γ. They were interpolated to 4×4×4 wavevectors, with the long-ranged forces of the Born charges. A mode's diffusivity sums its couplings to the others by the heat flux, and we gave that sum's delta function a Gaussian's standard deviation of 0.44 meV, which is four spacings of the lower half of the modes. The modes have Bose–Einstein statistics, and the structure is frozen at every temperature. Anharmonicity, the long free paths of sound waves, any electrons' heat and a film's interfaces are left out.", "known_error": "It usually reads low, and it failed its check on changes. For about 35 chalcogenide glasses and films at room temperature, it gave a median of about 0.75 of the measured value, and 0.6 to 1.15 for eight in ten. Most bulk selenides read about 0.7, as did Ge₂Sb₂Te₅, the best-measured film, while one laboratory's films and two Te-rich glasses mostly read high. It followed the changes among bulk Ge–Ga–Se glasses, but among like tellurides it did worse than assuming none. Other temperatures are unchecked, and many such glasses soften or crystallise below 600 K.", "at_300_k_w_per_m_k": 0.184, "along_x_y_and_z_at_300_k_w_per_m_k": [0.191, 0.179, 0.182], "by_temperature_w_per_m_k": {"100 K": 0.163, "150 K": 0.175, "200 K": 0.18, "250 K": 0.183, "300 K": 0.184, "400 K": 0.186, "500 K": 0.186, "600 K": 0.187}}, "dielectric_response": {"method": "Perturbation theory in r²SCAN+rVV10 by our DFT code, on one shifted k-point, with the ions' part from the harmonic modes at Γ. One soft mode can dominate that part in a cell.", "known_error": "These weren't checked against measurements, and defect levels in a quenched cell's gap can inflate them. In 99 chalcogenide cells the electronic constant was a median 6% above that of a method in VASP, and the static one 9%. In this cell, the program warned that the k-points may be too few for this response.", "electronic_dielectric_constant": 9.68, "static_dielectric_constant": 16.1, "mean_born_charges_e": {"As": 0.37, "Ge": 2.21, "Se": -1.67}}, "run_times": ["r²SCAN+rVV10 relaxation, perturbation theory with a field and Allen–Feldman sums in our DFT code (97 atoms): 1,043 s on 16 vCPUs (AMD EPYC)."]}